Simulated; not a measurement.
{"formula": "ZrCl4", "space_group": "P2/c", "property": "relaxed structure and ground state", "method": {"name": "HSEsol", "program": "dft", "in_general": "The crystal is relaxed with density functional theory in a plane-wave PAW code, using HSEsol, a hybrid of PBEsol with a quarter of exact exchange at short range, with spin. DFT starts from a learned potential's guess (PET-MAD or PET-OMat) where that lies near the starting structure, and from the starting structure too where the guess goes far. A few collinear magnetic orders are tried wherever a moment survives, and the relaxation keeps the starting symmetry unless such an order lowers it. All this is at 0 K, for perfectly ordered crystals, without zero-point energy, spin–orbit coupling, a Hubbard U or long-range dispersion forces. Here r²SCAN relaxes each crystal first and searches its magnetic orders. HSEsol then relaxes it again on a coarser k-mesh, and its energy is corrected to the usual mesh by the change that r²SCAN shows between the two. In HSE06, where we tested it, that leaves an error of about 2 meV per atom in an insulator, and up to 20 in a metal. Where both functionals give a crystal no moments and a gap of over 0.15 eV, and r²SCAN shows that the coarser mesh displaces its structure, that is corrected in the same way.", "caveats": ["HSEsol keeps HSE06's screening length, which HSE06's authors chose partly by its agreement with 13 solids' measured band gaps, and this crystal may have been among them.", "A structure of 1931 has it as cubic. This is the accepted monoclinic one, with chains of octahedra."]}, "structure": {"cell": {"a": 6.661, "b": 7.794, "c": 6.219, "beta": 107.44}, "sites": [["Zr", "2e", 0, 0.156, 0.25], ["Cl", "4g", 0.213, 0.1009, 0.9906], ["Cl", "4g", 0.2428, 0.3451, 0.4689]], "relaxed_in": "HSEsol", "starting_structure": "a measured one from the Crystallography Open Database", "before_relaxation": {"space_group": "P2/c", "cell": {"a": 6.361, "b": 7.407, "c": 6.256, "beta": 109.3}, "sites": [["Zr", "2e", 0, 0.1641, 0.25], ["Cl", "4g", 0.2263, 0.1076, 0.9978], ["Cl", "4g", 0.2552, 0.3629, 0.4795]]}}, "values": {"volume_Å3_per_atom": 30.8, "density_g_per_cm3": 2.51, "formation_energy_eV_per_atom": -1.991, "band_gap_eV": 5.04, "least_direct_gap_eV": 5.07, "magnetic_order": "none"}, "measured": ["Measured at an unlisted temperature: a = 6.361 Å, b = 7.407 Å, c = 6.256 Å and β = 109.30° (Krebs, Zeitschrift für anorganische und allgemeine Chemie 378, 263, 1970; COD 1537550). The relaxed volume is 10.7% larger. In the measured cell, the relaxed fractional coordinates put every atom within 0.16 Å of its measured place."], "notes_on_the_results": {"notes": ["Relaxed ZrCl₄: space group P2/c, 10 atoms in the primitive cell, 30.80 Å³ per atom, 2.51 g/cm³", "Neighbours: Zr has 6 Cl (2 at 2.31, 2 at 2.48 and 2 at 2.64 Å) [ZrCl₆ octahedron, uneven bonds, angles 79 to 101°]. Cl1 has 2 Zr at 2.48 and 2.64 Å (101° apart). Cl2 has 1 Zr at 2.31 Å. The shortest Zr–Zr distance is 3.95 Å.", "The strongest bonds, judged by their lengths, form chains, and the shortest contact between those is Cl–Cl at 3.94 Å.", "Formation energy: −1.991 eV per atom, from ω-Zr (space group P6/mmm; HSEsol puts this form 12 meV per atom lower than hcp Zr) and Cl₂ molecules.", "Magnetism: no moments.", "r²SCAN had relaxed the crystal to 29.51 Å³ per atom.", "Band gap (HSEsol): 5.04 eV, indirect, from Γ to the zone-boundary point k = (0, 0.5, 0). The least direct gap is 5.07 eV, at a point near k = (0.34, 0, −0.44). On this structure r²SCAN's gap is 4.20 eV, and its least direct gap is 4.25 eV. Here k is in the reciprocal axes of the conventional cell."]}, "run_times": {"this_calculation": ["r²SCAN single point, 3 runs (10 atoms): from 4 s (12 k-points) to 8 s (144 k-points) on 4 vCPUs (AMD EPYC), summing to 20 s.", "r²SCAN relaxation (10 atoms, 36 k-points, 8 steps): 11 s on 4 vCPUs (AMD EPYC).", "r²SCAN relaxation (10 atoms, 144 k-points, 2 steps): 6 s on 16 vCPUs (AMD EPYC).", "HSEsol relaxation (10 atoms, 12 k-points, 9 steps): 2.5 min on 16 vCPUs (AMD EPYC).", "r²SCAN single point with band energies (10 atoms, 36 k-points, bands at 98 k-points): 8 s on 16 vCPUs (AMD EPYC).", "r²SCAN single point with band energies, 2 runs (10 atoms, 36 k-points): 5 s (bands at 11 k-points) and 9 s (bands at 54 k-points) on 4 vCPUs (AMD EPYC).", "HSEsol single point with band energies (10 atoms, 20 k-points, bands at 5 k-points): 78 s on 16 vCPUs (Intel Xeon).", "Together these used 67 vCPU-minutes."]}}